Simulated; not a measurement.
{"material": "amorphous Si₃₁Al₂₉B₂₉La₁₁ oxynitride with 48% N", "nominal_atomic_percent": {"Al": 12.42, "B": 12.42, "La": 4.71, "N": 27.44, "O": 29.73, "Si": 13.28}, "how_its_cells_were_made": "The learned potential PET-MAD-S 1.6 cooled 6 melts of about 99 atoms (starting temperature 3500 to 4200 K) at 95 to 120 K/ps, with its pressure corrected to DFT's, to 45% of their starting temperature, and then to 300 K in a few ps. VASP, in r²SCAN+rVV10 without spin, then relaxed each glass's atoms and volume at 0 K. Springs kept the hot anions from pairing. So fast a quench leaves more disorder than a real glass has, and the composition may really crystallise or unmix.", "caution": "Some of these results are doubtful; see the notes after them.", "cell": "Number 1 of 6. One cell's values scatter about the glass's.", "atoms_in_the_cell": {"Al": 12, "B": 12, "La": 5, "N": 27, "O": 29, "Si": 13}, "structure": {"method": "A learned potential's quench, last relaxed in r²SCAN+rVV10 by our DFT code.", "cubic_cell_side_angstrom": 10.492, "positions_angstrom": {"Al": [[4.92, 5.79, 8.01], [9.72, 5.03, 10.13], [10.27, 9.33, 6.1], [7.06, 8.24, 9.03], [9.02, 0.82, 1.84], [7.25, 3.63, 8.43], [0.27, 1.79, 4.46], [4.14, 9.66, 4.68], [8.1, 1.22, 6.07], [5.51, 4.26, 5.74], [6.13, 2.41, 3.89], [10.18, 4.37, 7.56]], "B": [[1.37, 2.44, 7.65], [1.65, 3.93, 5.54], [1.54, 7.92, 0.13], [3.63, 0.77, 7.87], [1.95, 10.23, 4.82], [5.58, 10.3, 0.32], [3.1, 5.52, 6.42], [4.53, 1.29, 1.89], [4.26, 6.28, 3.27], [9.83, 7.19, 1.07], [5.92, 4.79, 0.11], [8.23, 9.84, 7.91]], "La": [[2.26, 3.8, 1.71], [1.25, 6.94, 4.08], [1.84, 10.46, 1.84], [7.75, 6.3, 2.79], [4.36, 7.32, 0.54]], "N": [[3.07, 5.52, 7.83], [3.64, 9.8, 7.98], [8.62, 9.33, 9.17], [3.08, 0.59, 5.13], [2.06, 5.31, 5.46], [10.37, 1.85, 2.68], [8.3, 2.44, 1.27], [9.1, 5.05, 6.23], [9.23, 4.4, 3.38], [6.38, 0.94, 10.17], [2.26, 7.65, 9.34], [1.77, 2.97, 4.44], [4.38, 0.17, 1.03], [0.56, 10.47, 4.81], [8.96, 10.33, 6.83], [5.4, 7.51, 8.46], [1.08, 10.04, 9.32], [5.42, 6.91, 3.55], [4.99, 8.56, 5.85], [2.42, 1.53, 8.03], [7.06, 1.02, 4.62], [4.65, 2.97, 4.82], [5.65, 2.22, 2.05], [0.1, 7.87, 0.07], [3.15, 5.87, 2.72], [6.58, 9.84, 7.87], [1.05, 3.44, 6.75]], "O": [[8.86, 6.29, 0.55], [6.25, 5.37, 1.26], [6.03, 8.99, 0.1], [2.39, 5.36, 0.02], [7.76, 10.24, 2.31], [9.27, 2.48, 5.41], [9.61, 7.67, 5.71], [4.48, 5.67, 6.03], [6.52, 3.56, 10.12], [7.03, 3.88, 4.76], [6.09, 4.46, 7.45], [8.85, 4.17, 8.85], [1.25, 8.72, 6.93], [7.33, 1.98, 7.71], [2.49, 9.02, 4.19], [8.08, 7.06, 7.95], [4.84, 1.44, 7.88], [5.02, 5.31, 9.77], [9.96, 7.29, 2.41], [7.28, 8.65, 4.26], [1.89, 1.76, 0.33], [7.1, 6.58, 5.55], [5.27, 9.96, 3.41], [0.44, 5.47, 8.83], [3.37, 1.7, 2.72], [10.42, 4.13, 0.98], [10.04, 10.36, 0.81], [2.23, 8.19, 1.26], [0.35, 2.3, 8.7]], "Si": [[8.51, 6.67, 6.46], [6.74, 2.24, 0.75], [2.08, 9.04, 8.28], [6.08, 7.7, 4.91], [10.07, 9.4, 9.97], [5.08, 8.88, 7.51], [1.41, 1.24, 9.39], [6.26, 0.91, 8.47], [6.87, 10.14, 3.65], [9.53, 3.26, 2.13], [2.04, 5.94, 9.05], [8.72, 4.01, 4.94], [3.27, 2.13, 4.44]]}}, "density": {"method": "The volume that VASP's r²SCAN+rVV10 gave after the learned potential's quench.", "known_error": "It was 4% from the measured density (root mean square) in 45 oxide glasses and dense films.", "g_per_cm3": 3.39}, "thermal_conductivity": {"method": "Calculated by the harmonic theory of Allen and Feldman, in r²SCAN+rVV10 without spin, by our plane-wave PAW DFT code. That relaxed the cell's atoms again at its volume, to 0.003 eV/Å, and found its force constants by perturbation theory, at 500 eV and Γ. They were interpolated to 4×4×4 wavevectors, with the long-ranged forces of the Born charges. A mode's diffusivity sums its couplings to the others by the heat flux, and we gave that sum's delta function a Gaussian's standard deviation of 1.7 meV, which is four spacings of the lower half of the modes. The modes have Bose–Einstein statistics, and the structure is frozen at every temperature. Anharmonicity, the long free paths of sound waves, any electrons' heat and a film's interfaces are left out.", "known_error": "It usually reads low, and it failed its check on films. For about 55 bulk oxide glasses at room temperature, it gave a median 0.8 of the measured value, and 0.65 to 1.1 for eight in ten. About a quarter of those were measured as diffusivities, which we multiplied by our own heat capacities. For 19 oxide and nitride films the median was 0.8 too, but that range was 0.5 to 1.6, and it predicted the changes between one laboratory's films no better than assuming none. In–Zn and In–Ga–Zn oxides read 0.45 to 0.75, and no oxide of Hf or Zr could be checked. Other temperatures are nearly unchecked, and the cold values can be much lower still, as Si₃N₄'s was at 100 K.", "at_300_k_w_per_m_k": 0.908, "along_x_y_and_z_at_300_k_w_per_m_k": [0.998, 0.862, 0.863], "by_temperature_w_per_m_k": {"100 K": 0.388, "150 K": 0.583, "200 K": 0.726, "250 K": 0.831, "300 K": 0.908, "400 K": 1.01, "500 K": 1.07, "600 K": 1.11}}, "dielectric_response": {"method": "Perturbation theory in r²SCAN+rVV10 by our DFT code, on a shifted 2×2×2 mesh, with the ions' part from the harmonic modes at Γ. One soft mode can dominate that part in a cell.", "known_error": "These weren't themselves checked against measurements. In 356 oxide cells both constants were a median 2% above those of a method in VASP, whose static constant erred by about 25% against measured oxides. That one was 1.6 to 1.8 times too high for five of nine films with much La or Zr, and only 0.4 to 0.6 of the four highest measured constants, those of Nb₂O₅, SrTa₂O₆, LaLuO₃ and a bismuth borate.", "electronic_dielectric_constant": 3.49, "static_dielectric_constant": 9.57, "mean_born_charges_e": {"Al": 2.79, "B": 2.03, "La": 4.09, "N": -2.3, "O": -2.0, "Si": 3.2}}, "notes_on_the_results": {"caution": ["In this cell, as last relaxed in r²SCAN+rVV10 by our DFT code, boron has only two neighbours within 2 Å at 1 of 12 sites. The learned potential's fast quench often leaves such atoms, which a real glass needn't have. In r²SCAN+rVV10, cells with them typically have a harmonic mode at 1,800 to 2,100 cm⁻¹, which cells without them lack."]}, "run_times": ["r²SCAN+rVV10 relaxation, perturbation theory with a field and Allen–Feldman sums in our DFT code (98 atoms): 350 s on 16 vCPUs (AMD EPYC)."]}